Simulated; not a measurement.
{"formula": "Cu5V2O10", "space_group": "P2_1/c", "property": "orbital make-up of the electronic states", "method": {"name": "r²SCAN, with Löwdin's projections of the states", "program": "our DFT code", "known_error": "In our tests on 61 crystals, our DFT code and VASP agreed within 0.05 eV on a centre and 1 point on a share nine times in ten, but another choice of orbitals often changes a share by 10 to 60% of itself, and typically moves a centre by 0.1 eV, or by 0.3 for an early metal's d and 0.7 for a metal's p."}, "notes": ["Our DFT code projects the states on free atoms' orbitals, made orthogonal by Löwdin's method, and our own script averages over energy, so counts and shares are approximate.", "A shell's centre is the mean energy of the middle 80% of its filled states, over all its element's atoms, and its marks are the means around their 10% and 90% points. Its count includes its share of the bonds, so a formally empty shell has one too.", "What a shell has below the lowest energy that is counted, as in the 2s bands of N, O and F, is left out, so its count can be short.", "Energies are from the valence-band top, and states are counted down to −12 eV. A shell may have gaps between its marks, so its centre is a mean and needn't be a level. Weight in a distant band can pull a mark far out, and the centre too.", "The shares of the highest filled and the lowest empty state are means over any states that are degenerate with them. Those within 0.3 eV can differ, since a flatter band nearby can outweigh that state.", "The rest of the states lies in shells that aren't named, such as most elements' outer s, or in no orbital, as between the atoms. Most metals' empty p shells aren't projected on, so their neighbours' counts and shares take in part of that weight.", "The remaining notes are on the crystal's structure and ground state.", "r²SCAN can choose the wrong magnetic order, or give one to a crystal that really has none."], "caution": "The crystal's structure or ground state is in some doubt; see the notes after the results.", "structure": {"cell": {"a": 8.376, "b": 6.183, "c": 16.195, "beta": 108.29}, "sites": [["Cu", "4e", 0.0245, 0.0704, 0.0875], ["Cu", "4e", 0.0609, 0.576, 0.1033], ["Cu", "4e", 0.159, 0.1333, 0.7812], ["Cu", "4e", 0.2696, 0.2339, 0.9806], ["Cu", "4e", 0.3688, 0.1991, 0.6727], ["V", "4e", 0.2164, 0.669, 0.8309], ["V", "4e", 0.4358, 0.6865, 0.6066], ["O", "4e", 0.0382, 0.1926, 0.9743], ["O", "4e", 0.0737, 0.6544, 0.7277], ["O", "4e", 0.1317, 0.1991, 0.6604], ["O", "4e", 0.1716, 0.0465, 0.3919], ["O", "4e", 0.1878, 0.5797, 0.3744], ["O", "4e", 0.2928, 0.6198, 0.1133], ["O", "4e", 0.3328, 0.0649, 0.0855], ["O", "4e", 0.3962, 0.1594, 0.7978], ["O", "4e", 0.4055, 0.6502, 0.8199], ["O", "4e", 0.4901, 0.2473, 0.4739]], "relaxed_in": "r²SCAN", "starting_structure": "a measured one from the Crystallography Open Database"}, "values": {"filled_shells": {"Cu 3d": {"electrons_per_atom": 9.2, "centre_eV": -2.43, "lower_mark_eV": -5.2, "upper_mark_eV": -0.9}, "V 3d": {"electrons_per_atom": 3.0, "centre_eV": -4.34, "lower_mark_eV": -6.1, "upper_mark_eV": -1.6}, "O 2p": {"electrons_per_atom": 5.0, "centre_eV": -3.88, "lower_mark_eV": -6.0, "upper_mark_eV": -1.2}}, "shares_within_0.3_eV_of_the_valence_band_top_percent": {"O 2p": 47, "Cu 3d": 46, "V 3d": 3, "the rest": 4}, "shares_within_0.3_eV_of_the_conduction_band_bottom_percent": {"Cu 3d": 58, "O 2p": 24, "V 3d": 11, "the rest": 7}, "shares_of_the_highest_filled_state_percent": {"O 2p": 51, "Cu 3d": 44, "V 3d": 2, "the rest": 4}, "shares_of_the_lowest_empty_state_percent": {"Cu 3d": 61, "O 2p": 19, "V 3d": 11, "the rest": 8}, "other_spins_edge_below_the_valence_band_top_eV": 0.2, "other_spins_edge_above_the_conduction_band_bottom_eV": 0.28, "top_and_bottom_have_opposite_spins": true}, "ground_state": {"method": "r²SCAN", "program": "our DFT code", "energy_above_hull_meV_per_atom": 14, "magnetic_order": "ferrimagnetic"}, "notes_on_the_results": {"notes": ["The remaining notes are on the crystal's structure and ground state.", "Without a U, the gap in r²SCAN of a compound with moments on an open d shell can be several times too narrow."]}, "run_times": {"this_property": ["Our DFT code, r²SCAN single point with density of states (68 atoms, 60 k-points, 252-point k-mesh for the density of states, spin-polarised): 15 min on 16 vCPUs (AMD EPYC)."]}}